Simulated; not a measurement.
{"formula": "Nb2OsPtSn2", "space_group": "I-42d", "property": "band gap", "method": {"name": "HSE06, without phonons or spin–orbit coupling, but for the values that name the coupling", "program": "dft", "known_error": "In our tests on 13 compounds of Ru, Rh or Os without moments, to which it gave under 2.3 eV, HSE06's gap was always wider than the measured one, by 0.35 eV on average."}, "notes": ["The change that spin–orbit coupling makes to the gap is from HSE06 made self-consistent with it.", "Coordinates of k are in the reciprocal axes of the conventional cell."], "structure": {"cell": {"a": 6.234, "c": 12.439}, "sites": [["Nb", "8d", 0.2405, 0.25, 0.125], ["Os", "4a", 0, 0, 0], ["Pt", "4b", 0, 0, 0.5], ["Sn", "8d", 0.7499, 0.25, 0.125]], "relaxed_in": "r²SCAN", "starting_structure": "a calculated one from the Open Quantum Materials Database"}, "values": {"band_gap_eV": 1.04, "gap_type": "indirect", "valence_top_at": "zone-boundary point k = (0.5, 0.5, 0)", "conduction_bottom_at": "zone-boundary point k = (0, 0, 1)", "least_direct_gap_eV": 1.25, "least_direct_gap_at": "Γ", "band_gap_with_spin_orbit_eV": 1.0, "least_direct_gap_with_spin_orbit_eV": 1.23}, "ground_state": {"method": "r²SCAN", "program": "dft", "energy_above_hull_meV_per_atom": 0, "band_gap_eV": 0.67, "band_gap_with_spin_orbit_eV": 0.64, "magnetic_order": "none"}, "run_times": {"this_property": ["HSE06 single point with band energies (12 atoms, 75 k-points, bands at 4 k-points): 71 s on 16 vCPUs (Intel Xeon).", "HSE06 single point (12 atoms, 16 k-points): 11 s on 16 vCPUs (Intel Xeon).", "HSE06+SOC single point (12 atoms, 16 k-points): 1.8 min on 16 vCPUs (Intel Xeon).", "Together these used 51 vCPU-minutes."]}}